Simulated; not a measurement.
{"molecule": "Ru(CO)(tBu-dad)", "what": "The cross section and rate for the ionisation of carbonyl(1,4-di-tert-butyl-1,4-diazabutadiene)ruthenium by electrons, with its polarisability, in the gas", "formula": "C11H20N2ORu", "ligands": {"CO": "carbonyl", "tBu-dad": "1,4-di-tert-butyl-1,4-diazabutadiene"}, "about": "Each species is calculated as one molecule in vacuum, in its lowest form found. Molecules are chosen to fill series, and some have never been made.", "series": ["The ions of Ru(CO)L (L neutral), in the gas", "The ions of Ru(CO)ₙ(tBu-dad), in the gas"], "method": {"structure": "The lowest form found of the neutral, a singlet, from starts that the learned potential OrbMol-v2 proposed. It was relaxed in ωB97X-D3(BJ), in PySCF.", "cross_section": "The binary-encounter-Bethe (BEB) model of Kim and Rudd (Phys. Rev. A 50, 3954), a formula with no fitted constant, on the binding and kinetic energies of Hartree–Fock orbitals from PySCF 2.15.1. Those are in def2-TZVP. The level with the largest share (93%) of the orbital that ωB97X-D3(BJ)'s ion lacks is moved to ωB97M-V's vertical ionisation energy, as is any that lies above that, and the others keep Hartree–Fock's energies, which are often too deep. The rates depend strongly on those levels, so they're rougher than the peak. It's the total over all the ions that a collision gives, but leaves out excitation followed by autoionisation. Orbitals of like energies are listed together. Atoms beyond Ne have that basis uncontracted, and SBKJC core potentials, after Huo and Kim (Chem. Phys. Lett. 319, 576). Ionisation from those cores is left out.", "on_G₀W₀'s_levels": "The same sum, on ωB97X-D3(BJ)'s orbitals in that basis, with their binding energies from PySCF's G₀W₀ (density-fitted, by analytic continuation), and with no level moved. Each estimates a band of the photoelectron spectrum, without spin–orbit coupling, though beyond about 20 eV a real band often breaks up into satellites. Levels that DFT puts deeper than 40 eV only keep DFT's energies, and are marked so. A level's make-up is Löwdin's, in the free atoms' orbitals.", "dipole_and_polarisability": "ωB97M-V without its VV10 term, in PySCF, with all electrons in x2c-TZVPPall and diffuse functions. The polarisability is the electronic part alone, from the dipole in small static fields."}, "checks_against_measurements": ["On 1 measured peak cross section of a transition metal's compound, BEB on Hartree–Fock's levels is off by 0.30 Å² (2.0%), but that is too few to judge. BEB on G₀W₀'s levels is off by 9.7%.", "The rates, and the cross sections away from the peak, aren't checked.", "On 23 measured first photoelectron bands of transition metals' compounds (mostly closed shells), G₀W₀ is off by a mean of 0.25 eV (2.6%) and at most 0.7 eV, which passes the limit of 5% that was set beforehand. Their deeper levels aren't checked.", "On 16 measured polarisabilities (of hydrides, halides, three metallocenes and OsO4), ωB97M-V is off by a mean of 0.31 Å³ (3.6%), which passes the limit of 6% that was set beforehand, as do its trends. It had no case like this one, so this counts as unchecked."], "doubts": ["Some of these results are doubtful; see the notes after them."], "vertical_ionisation_energy_eV": {"ωB97M-V": 6.23, "PBE0-D3(BJ)": 6.24, "r²SCAN-D4": 6.27, "B2GP-PLYP-D3(BJ)": 6.63}, "Hartree–Fock_orbitals_[binding_eV,kinetic_eV,electrons]": [[6.1, 38.9, 2, "moved to the ionisation energy"], [8.7, 54.5, 2], [9.6, 56.8, 2], [10.6, 67.7, 2], [11.4, 51.3, 2], [12.2, 44.2, 4], [12.5, 38.5, 2], [13.2, 34.8, 2], [13.2, 38.8, 4], [13.7, 32.4, 2], [14.2, 31.1, 6], [14.3, 35.3, 2], [15.0, 28.3, 6], [15.2, 29.4, 2], [15.7, 28.8, 2], [16.1, 30.5, 2], [16.7, 36.0, 4], [16.7, 41.9, 2], [17.0, 33.9, 4], [17.2, 48.9, 2], [17.4, 37.9, 2], [18.2, 30.3, 2], [18.8, 38.4, 2], [20.4, 37.4, 2], [21.3, 67.2, 2], [21.4, 40.2, 2], [24.7, 43.7, 2], [25.5, 34.7, 8], [28.1, 43.3, 2], [29.4, 38.2, 2], [32.2, 46.0, 2], [33.3, 46.6, 2], [40.0, 76.6, 2], [59.9, 59.6, 6], [87.3, 37.2, 2], [305.9, 435.9, 22], [422.7, 601.9, 4], [561.2, 794.5, 2]], "BEB_cross_section_Å²": {"8 eV": 0.637, "10 eV": 1.51, "12 eV": 2.65, "15 eV": 5.48, "20 eV": 12.9, "30 eV": 24.5, "50 eV": 34.6, "70 eV": 37.0, "100 eV": 36.5, "200 eV": 29.4, "500 eV": 17.5, "1000 eV": 10.7}, "its_peak": {"eV": 78, "Å²": 37.2}, "BEB_rate_coefficient_for_Maxwellian_electrons_m³_per_s": {"kT = 2 eV": {"value": 2e-15, "with_the_methods'_highest_and_lowest_ionisation_energies": [1.6e-15, 2e-15]}, "kT = 3 eV": {"value": 1e-14, "with_the_methods'_highest_and_lowest_ionisation_energies": [9.1e-15, 1e-14]}, "kT = 5 eV": {"value": 5.3e-14, "with_the_methods'_highest_and_lowest_ionisation_energies": [5e-14, 5.3e-14]}, "kT = 10 eV": {"value": 2.5e-13, "with_the_methods'_highest_and_lowest_ionisation_energies": [2.5e-13, 2.5e-13]}}, "on_G₀W₀'s_levels": {"G₀W₀_levels_[binding_eV,kinetic_eV,electrons,make-up]": [[6.3, 44.0, 2, "36% C 2p, 26% N 2p"], [7.3, 59.1, 2, "47% Ru 4d, 26% N 2p"], [7.6, 67.1, 2, "90% Ru 4d"], [7.8, 57.4, 2, "59% Ru 4d"], [9.7, 49.6, 2, "35% N 2p, 31% Ru 4d"], [11.1, 45.5, 4, "46% C 2p, 21% N 2p"], [11.5, 35.8, 2, "75% C 2p"], [12.0, 38.6, 2, "62% C 2p, 21% H 1s"], [12.2, 34.7, 2, "60% C 2p, 27% H 1s"], [12.4, 39.3, 2, "47% C 2p, 24% H 1s"], [12.5, 32.7, 2, "52% C 2p, 25% H 1s"], [13.2, 30.5, 4, "56% C 2p, 40% H 1s"], [13.2, 35.8, 4, "48% C 2p, 30% H 1s"], [13.9, 33.8, 2, "51% C 2p, 22% H 1s"], [14.0, 29.9, 6, "56% C 2p, 32% H 1s"], [14.2, 46.8, 4, "42% O 2p, 36% C 2p"], [14.3, 53.6, 2, "36% O 2p, 26% C 2p"], [14.5, 31.2, 2, "62% C 2p, 26% H 1s"], [15.0, 30.6, 2, "63% C 2p, 25% H 1s"], [15.4, 27.9, 4, "62% C 2p, 24% H 1s"], [15.7, 32.2, 4, "56% C 2p"], [16.6, 31.3, 2, "60% C 2p, 21% H 1s"], [16.9, 39.4, 2, "38% C 2p, 23% H 1s"], [17.4, 65.9, 2, "41% O 2p, 26% C 2s"], [18.2, 37.4, 2, "38% C 2p, 20% H 1s"], [19.1, 41.6, 2, "28% C 2s, 25% N 2p"], [21.4, 44.3, 2, "34% C 2s, 28% C 2p"], [22.5, 35.5, 8, "46% C 2s, 32% H 1s"], [24.2, 44.4, 2, "42% C 2s"], [25.3, 39.2, 2, "57% C 2s"], [27.3, 47.0, 2, "35% N 2s, 34% C 2s"], [28.1, 47.5, 2, "38% N 2s, 35% C 2s"], [32.8, 77.6, 2, "58% O 2s"], [52.5, 59.9, 6, "98% Ru 4p", "DFT's"], [75.9, 37.4, 2, "95% Ru 4s", "DFT's"], [279.9, 435.5, 22, "99% C 1s", "DFT's"], [392.3, 601.4, 4, "100% N 1s", "DFT's"], [523.7, 793.7, 2, "100% O 1s", "DFT's"]], "BEB_cross_section_Å²": {"8 eV": 0.78, "10 eV": 2.41, "12 eV": 4.23, "15 eV": 8.65, "20 eV": 18.1, "30 eV": 31.5, "50 eV": 42.2, "70 eV": 44.4, "100 eV": 43.1, "200 eV": 34.2, "500 eV": 20.1, "1000 eV": 12.2}, "its_peak": {"eV": 73, "Å²": 44.4}, "BEB_rate_coefficient_for_Maxwellian_electrons_m³_per_s": {"kT = 2 eV": 2.9e-15, "kT = 3 eV": 1.5e-14, "kT = 5 eV": 7.4e-14, "kT = 10 eV": 3.3e-13}, "agreement": "Its first level, at 6.27 eV, is 1% above ωB97M-V's vertical ionisation energy. Its peak is 19% above that on Hartree–Fock's levels, and its rate at kT = 3 eV is 48% above theirs."}, "in_ωB97M-V": {"dipole_moment_D": 2.36, "mean_polarisability_Å³": 29.3}, "atoms_in_ωB97X-D3(BJ)_Å": "Ru 0.000 0.000 0.000; C -1.709 -0.638 -0.115; O -2.689 -1.214 -0.349; C 0.958 -1.179 2.444; C 1.217 -2.261 1.384; C 2.625 -2.840 1.562; C 0.158 -3.368 1.480; N 1.103 -1.558 0.107; C 1.428 -2.089 -1.106; C 1.182 -1.243 -2.164; N 0.660 -0.040 -1.795; C 0.259 1.015 -2.727; C -0.038 2.228 -1.832; C 1.401 1.348 -3.694; C -1.001 0.596 -3.496; H 1.773 -0.441 2.455; H -0.010 -0.661 2.247; H 0.860 -1.608 3.453; H 2.736 -3.276 2.568; H 3.383 -2.053 1.432; H 2.824 -3.636 0.829; H 0.217 -3.888 2.449; H 0.305 -4.110 0.681; H -0.851 -2.943 1.367; H 1.850 -3.092 -1.199; H 1.385 -1.485 -3.210; H -0.499 3.052 -2.398; H -0.778 1.960 -1.042; H 0.883 2.600 -1.359; H 1.132 2.213 -4.321; H 1.615 0.502 -4.364; H 2.319 1.587 -3.136; H -1.326 1.394 -4.184; H -1.821 0.375 -2.797; H -0.805 -0.310 -4.089", "notes_on_the_results": {"doubts": ["The triplet of Ru(CO)(tBu-dad) lies too close to its singlet to be sure of its spin."]}, "run_times": ["ωB97X-D3(BJ) relaxations of a neutral species, with its vibrations, and its single points in four functionals and with spin–orbit coupling, and its ions at that structure, its Hartree–Fock orbitals and its dipole in small fields, in PySCF (35 atoms): 7,138 s on 16 vCPUs (Intel Xeon).", "ωB97X-D3(BJ) single points of a neutral and its cation, with the neutral's Hartree–Fock orbitals and G0W0 levels, in PySCF (35 atoms): 977 s on 32 vCPUs (AMD EPYC)."]}